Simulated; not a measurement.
{"series": "X• + H₂ → X–H + H (X is the site's own atom), at the dangling bond that H106 leaves in a stack of SiO₂ on Si(001) (model 3), and in stacks of the same bonding, by the channel's share of Ge", "what_changes": "the channel's share of Ge", "about": "These values are gathered from the members' own records, and the series may have further members that aren't given here. A pair of members is compared in the methods that have both. The methods disagree on it if two put it in opposite orders, each by more than any stated margin, and it's otherwise too close to tell if one is within that margin. Signs are counted likewise. A percentage is null where the mean size is within the margin. Agreement between methods doesn't show that they're right.", "quantities": [{"quantity": "the barrier from the start, in eV", "methods_and_checks": [{"for": ["0%: a dangling bond on Si, backed by three Si (a centre of the Pb family), with Si"], "about": "Plane-wave PAW DFT, with waves that fade out about a cutoff of 510 eV and end at 561, the one k-point (¼, ¼, ¼) and 0.01 eV of Gaussian smearing. A learned potential proposed each route, and r²SCAN and HSE06 each relaxed its ends and its elastic band, unless a member's note says otherwise. The other hybrids are single points on HSE06's path, and the other functionals on r²SCAN's. Each member has its own lowest route, so the partner atoms can differ, as well as what the series changes. A route has a start and an end. Each is this route's own local minimum, with the reactants or the products side by side, and their lowest form can lie well under it. A site alone was relaxed once from the clean stack's structure, with no search for lower forms. Against 10 measured activation energies of H₂'s reaction with dangling bonds and of the H's loss, with zero-point terms, HSE06 was 0.35 eV off on average (16% of their size). That missed our marks, but beat predicting no change between like cases. The others' mean misses were: HISS 0.36 eV (17%), r²SCAN 0.39 eV (18%). At the Si and Ge of a channel, its barriers counted from H₂ in the gas were on average 0.33 eV too low (21%), and its energies to free an H atom 0.48 eV too high (18%). Some of the measured barriers count from H₂ dissolved in the oxide, which could move that first error by 0.1 eV (6%) either way. Those are all in Si, SiGe, SiC or SiO₂, and no other material's, passivant's or step's energy was checked. On SiO₂ on Si(001) (model 3): The disorder of so small a cell leaves a built-in field of about 0.5 V/nm in the film, in HSE06, which shifts its levels with depth."}, {"for": ["25%: a dangling bond on Si, backed by two Si and one Ge (a centre of the Pb family), with Si₀.₇₅Ge₀.₂₅"], "about": "Plane-wave PAW DFT, with waves that fade out about a cutoff of 510 eV and end at 561, the one k-point (¼, ¼, ¼) and 0.01 eV of Gaussian smearing. A learned potential proposed each route, and r²SCAN and HSE06 each relaxed its ends and its elastic band, unless a member's note says otherwise. The other hybrids are single points on HSE06's path, and the other functionals on r²SCAN's. Each member has its own lowest route, so the partner atoms can differ, as well as what the series changes. A route has a start and an end. Each is this route's own local minimum, with the reactants or the products side by side, and their lowest form can lie well under it. A site alone was relaxed once from the clean stack's structure, with no search for lower forms. Against 10 measured activation energies of H₂'s reaction with dangling bonds and of the H's loss, with zero-point terms, HSE06 was 0.35 eV off on average (16% of their size). That missed our marks, but beat predicting no change between like cases. The others' mean misses were: HISS 0.36 eV (17%), r²SCAN 0.39 eV (18%). At the Si and Ge of a channel, its barriers counted from H₂ in the gas were on average 0.33 eV too low (21%), and its energies to free an H atom 0.48 eV too high (18%). Some of the measured barriers count from H₂ dissolved in the oxide, which could move that first error by 0.1 eV (6%) either way. Those are all in Si, SiGe, SiC or SiO₂, and no other material's, passivant's or step's energy was checked. On SiO₂ on strained Si₀.₇₅Ge₀.₂₅(001): The disorder of so small a cell leaves a built-in field of about 0.5 V/nm in the film, in HSE06, which shifts its levels with depth. The alloy's order has two planes of pure Si and two of half Ge in turn, which a trend with depth will follow. The three planes beside interface 2 have no Ge."}, {"for": ["50%: a dangling bond on Si, backed by two Si and one Ge (a centre of the Pb family), with Si₀.₅Ge₀.₅"], "about": "Plane-wave PAW DFT, with waves that fade out about a cutoff of 510 eV and end at 561, the one k-point (¼, ¼, ¼) and 0.01 eV of Gaussian smearing. A learned potential proposed each route, and r²SCAN and HSE06 each relaxed its ends and its elastic band, unless a member's note says otherwise. The other hybrids are single points on HSE06's path, and the other functionals on r²SCAN's. Each member has its own lowest route, so the partner atoms can differ, as well as what the series changes. A route has a start and an end. Each is this route's own local minimum, with the reactants or the products side by side, and their lowest form can lie well under it. A site alone was relaxed once from the clean stack's structure, with no search for lower forms. Against 10 measured activation energies of H₂'s reaction with dangling bonds and of the H's loss, with zero-point terms, HSE06 was 0.35 eV off on average (16% of their size). That missed our marks, but beat predicting no change between like cases. The others' mean misses were: HISS 0.36 eV (17%), r²SCAN 0.39 eV (18%). At the Si and Ge of a channel, its barriers counted from H₂ in the gas were on average 0.33 eV too low (21%), and its energies to free an H atom 0.48 eV too high (18%). Some of the measured barriers count from H₂ dissolved in the oxide, which could move that first error by 0.1 eV (6%) either way. Those are all in Si, SiGe, SiC or SiO₂, and no other material's, passivant's or step's energy was checked. On SiO₂ on strained Si₀.₅Ge₀.₅(001): The disorder of so small a cell leaves a built-in field of about 0.5 V/nm in the film, in HSE06, which shifts its levels with depth."}], "members": [{"member": "0%: a dangling bond on Si, backed by three Si (a centre of the Pb family), with Si", "note": "In HSE06 and r²SCAN the H that is given off ends bonded to Si93, and not as a free atom. The two paths differ in whether Si87–Si93 changes, so some of the functionals' spread may come from that.", "HSE06": 1.13, "HISS": 1.08, "LC-ωPBE": 1.02, "r²SCAN": 1.14, "r²SCAN+rVV10": 1.14, "RPBE": 1.28}, {"member": "25%: a dangling bond on Si, backed by two Si and one Ge (a centre of the Pb family), with Si₀.₇₅Ge₀.₂₅", "note": "In HSE06 and r²SCAN the H that is given off ends bonded to Si90, and not as a free atom.", "HSE06": 1.12, "HISS": 1.06, "LC-ωPBE": 0.99, "r²SCAN": 1.14, "r²SCAN+rVV10": 1.13, "RPBE": 1.28}, {"member": "50%: a dangling bond on Si, backed by two Si and one Ge (a centre of the Pb family), with Si₀.₅Ge₀.₅", "note": "In HSE06 and r²SCAN the H that is given off ends bonded to Ge93, and not as a free atom. In r²SCAN another route's start, with the reactants placed otherwise, lies 0.06 eV under this one's, so the barrier from there is that much higher.", "HSE06": 1.13, "HISS": 1.07, "LC-ωPBE": 0.99, "r²SCAN": 1.08, "r²SCAN+rVV10": 1.07, "RPBE": 1.25}], "agreement": {"margin": 0.05, "all methods": {"on_each_member's_sign": {"agree": 3, "disagree": 0}, "on_each_pair's_order": {"agree": 0, "disagree": 0, "too_close_to_tell": 3}}, "HISS against HSE06": {"on_each_member's_sign": {"agree": 3, "disagree": 0}, "on_each_pair's_order": {"agree": 0, "disagree": 0, "too_close_to_tell": 3}, "mean_difference": -0.0567, "mean_absolute_difference_as_percent_of_the_mean_size": 5.0, "mean_absolute_difference_in_changes_between_members_as_percent_of_their_mean_size": null}, "LC-ωPBE against HSE06": {"on_each_member's_sign": {"agree": 3, "disagree": 0}, "on_each_pair's_order": {"agree": 0, "disagree": 0, "too_close_to_tell": 3}, "mean_difference": -0.127, "mean_absolute_difference_as_percent_of_the_mean_size": 11.2, "mean_absolute_difference_in_changes_between_members_as_percent_of_their_mean_size": null}, "r²SCAN against HSE06": {"on_each_member's_sign": {"agree": 3, "disagree": 0}, "on_each_pair's_order": {"agree": 0, "disagree": 0, "too_close_to_tell": 3}, "mean_difference": -0.00667, "mean_absolute_difference_as_percent_of_the_mean_size": 2.4, "mean_absolute_difference_in_changes_between_members_as_percent_of_their_mean_size": null}, "r²SCAN+rVV10 against HSE06": {"on_each_member's_sign": {"agree": 3, "disagree": 0}, "on_each_pair's_order": {"agree": 0, "disagree": 0, "too_close_to_tell": 3}, "mean_difference": -0.0133, "mean_absolute_difference_as_percent_of_the_mean_size": 2.4, "mean_absolute_difference_in_changes_between_members_as_percent_of_their_mean_size": null}, "RPBE against HSE06": {"on_each_member's_sign": {"agree": 3, "disagree": 0}, "on_each_pair's_order": {"agree": 0, "disagree": 0, "too_close_to_tell": 3}, "mean_difference": 0.143, "mean_absolute_difference_as_percent_of_the_mean_size": 12.7, "mean_absolute_difference_in_changes_between_members_as_percent_of_their_mean_size": null}}}, {"quantity": "the top's height over the separated reactants, with the site neutral, any molecule in the gas and any carrier at the band edge of the material that each member names, in eV", "methods_and_checks": [{"for": ["0%: a dangling bond on Si, backed by three Si (a centre of the Pb family), with Si"], "about": "Plane-wave PAW DFT, with waves that fade out about a cutoff of 510 eV and end at 561, the one k-point (¼, ¼, ¼) and 0.01 eV of Gaussian smearing. A learned potential proposed each route, and r²SCAN and HSE06 each relaxed its ends and its elastic band, unless a member's note says otherwise. The other hybrids are single points on HSE06's path, and the other functionals on r²SCAN's. Each member has its own lowest route, so the partner atoms can differ, as well as what the series changes. A route has a start and an end. Each is this route's own local minimum, with the reactants or the products side by side, and their lowest form can lie well under it. A site alone was relaxed once from the clean stack's structure, with no search for lower forms. Against 10 measured activation energies of H₂'s reaction with dangling bonds and of the H's loss, with zero-point terms, HSE06 was 0.35 eV off on average (16% of their size). That missed our marks, but beat predicting no change between like cases. The others' mean misses were: HISS 0.36 eV (17%), r²SCAN 0.39 eV (18%). At the Si and Ge of a channel, its barriers counted from H₂ in the gas were on average 0.33 eV too low (21%), and its energies to free an H atom 0.48 eV too high (18%). Some of the measured barriers count from H₂ dissolved in the oxide, which could move that first error by 0.1 eV (6%) either way. Those are all in Si, SiGe, SiC or SiO₂, and no other material's, passivant's or step's energy was checked. On SiO₂ on Si(001) (model 3): The disorder of so small a cell leaves a built-in field of about 0.5 V/nm in the film, in HSE06, which shifts its levels with depth."}, {"for": ["25%: a dangling bond on Si, backed by two Si and one Ge (a centre of the Pb family), with Si₀.₇₅Ge₀.₂₅"], "about": "Plane-wave PAW DFT, with waves that fade out about a cutoff of 510 eV and end at 561, the one k-point (¼, ¼, ¼) and 0.01 eV of Gaussian smearing. A learned potential proposed each route, and r²SCAN and HSE06 each relaxed its ends and its elastic band, unless a member's note says otherwise. The other hybrids are single points on HSE06's path, and the other functionals on r²SCAN's. Each member has its own lowest route, so the partner atoms can differ, as well as what the series changes. A route has a start and an end. Each is this route's own local minimum, with the reactants or the products side by side, and their lowest form can lie well under it. A site alone was relaxed once from the clean stack's structure, with no search for lower forms. Against 10 measured activation energies of H₂'s reaction with dangling bonds and of the H's loss, with zero-point terms, HSE06 was 0.35 eV off on average (16% of their size). That missed our marks, but beat predicting no change between like cases. The others' mean misses were: HISS 0.36 eV (17%), r²SCAN 0.39 eV (18%). At the Si and Ge of a channel, its barriers counted from H₂ in the gas were on average 0.33 eV too low (21%), and its energies to free an H atom 0.48 eV too high (18%). Some of the measured barriers count from H₂ dissolved in the oxide, which could move that first error by 0.1 eV (6%) either way. Those are all in Si, SiGe, SiC or SiO₂, and no other material's, passivant's or step's energy was checked. On SiO₂ on strained Si₀.₇₅Ge₀.₂₅(001): The disorder of so small a cell leaves a built-in field of about 0.5 V/nm in the film, in HSE06, which shifts its levels with depth. The alloy's order has two planes of pure Si and two of half Ge in turn, which a trend with depth will follow. The three planes beside interface 2 have no Ge."}, {"for": ["50%: a dangling bond on Si, backed by two Si and one Ge (a centre of the Pb family), with Si₀.₅Ge₀.₅"], "about": "Plane-wave PAW DFT, with waves that fade out about a cutoff of 510 eV and end at 561, the one k-point (¼, ¼, ¼) and 0.01 eV of Gaussian smearing. A learned potential proposed each route, and r²SCAN and HSE06 each relaxed its ends and its elastic band, unless a member's note says otherwise. The other hybrids are single points on HSE06's path, and the other functionals on r²SCAN's. Each member has its own lowest route, so the partner atoms can differ, as well as what the series changes. A route has a start and an end. Each is this route's own local minimum, with the reactants or the products side by side, and their lowest form can lie well under it. A site alone was relaxed once from the clean stack's structure, with no search for lower forms. Against 10 measured activation energies of H₂'s reaction with dangling bonds and of the H's loss, with zero-point terms, HSE06 was 0.35 eV off on average (16% of their size). That missed our marks, but beat predicting no change between like cases. The others' mean misses were: HISS 0.36 eV (17%), r²SCAN 0.39 eV (18%). At the Si and Ge of a channel, its barriers counted from H₂ in the gas were on average 0.33 eV too low (21%), and its energies to free an H atom 0.48 eV too high (18%). Some of the measured barriers count from H₂ dissolved in the oxide, which could move that first error by 0.1 eV (6%) either way. Those are all in Si, SiGe, SiC or SiO₂, and no other material's, passivant's or step's energy was checked. On SiO₂ on strained Si₀.₅Ge₀.₅(001): The disorder of so small a cell leaves a built-in field of about 0.5 V/nm in the film, in HSE06, which shifts its levels with depth."}], "members": [{"member": "0%: a dangling bond on Si, backed by three Si (a centre of the Pb family), with Si", "note": "In HSE06 and r²SCAN the H that is given off ends bonded to Si93, and not as a free atom. The two paths differ in whether Si87–Si93 changes, so some of the functionals' spread may come from that.", "HSE06": 1.26, "HISS": 1.17, "LC-ωPBE": 1.14, "r²SCAN": 1.2, "r²SCAN+rVV10": 1.1, "RPBE": 1.59}, {"member": "25%: a dangling bond on Si, backed by two Si and one Ge (a centre of the Pb family), with Si₀.₇₅Ge₀.₂₅", "note": "In HSE06 and r²SCAN the H that is given off ends bonded to Si90, and not as a free atom.", "HSE06": 1.25, "HISS": 1.16, "LC-ωPBE": 1.11, "r²SCAN": 1.2, "r²SCAN+rVV10": 1.1, "RPBE": 1.6}, {"member": "50%: a dangling bond on Si, backed by two Si and one Ge (a centre of the Pb family), with Si₀.₅Ge₀.₅", "note": "In HSE06 and r²SCAN the H that is given off ends bonded to Ge93, and not as a free atom. In r²SCAN another route's start, with the reactants placed otherwise, lies 0.06 eV under this one's, so the barrier from there is that much higher.", "HSE06": 1.25, "HISS": 1.16, "LC-ωPBE": 1.11, "r²SCAN": 1.21, "r²SCAN+rVV10": 1.11, "RPBE": 1.62}], "agreement": {"margin": 0.05, "all methods": {"on_each_member's_sign": {"agree": 3, "disagree": 0}, "on_each_pair's_order": {"agree": 0, "disagree": 0, "too_close_to_tell": 3}}, "HISS against HSE06": {"on_each_member's_sign": {"agree": 3, "disagree": 0}, "on_each_pair's_order": {"agree": 0, "disagree": 0, "too_close_to_tell": 3}, "mean_difference": -0.09, "mean_absolute_difference_as_percent_of_the_mean_size": 7.2, "mean_absolute_difference_in_changes_between_members_as_percent_of_their_mean_size": null}, "LC-ωPBE against HSE06": {"on_each_member's_sign": {"agree": 3, "disagree": 0}, "on_each_pair's_order": {"agree": 0, "disagree": 0, "too_close_to_tell": 3}, "mean_difference": -0.133, "mean_absolute_difference_as_percent_of_the_mean_size": 10.6, "mean_absolute_difference_in_changes_between_members_as_percent_of_their_mean_size": null}, "r²SCAN against HSE06": {"on_each_member's_sign": {"agree": 3, "disagree": 0}, "on_each_pair's_order": {"agree": 0, "disagree": 0, "too_close_to_tell": 3}, "mean_difference": -0.05, "mean_absolute_difference_as_percent_of_the_mean_size": 4.0, "mean_absolute_difference_in_changes_between_members_as_percent_of_their_mean_size": null}, "r²SCAN+rVV10 against HSE06": {"on_each_member's_sign": {"agree": 3, "disagree": 0}, "on_each_pair's_order": {"agree": 0, "disagree": 0, "too_close_to_tell": 3}, "mean_difference": -0.15, "mean_absolute_difference_as_percent_of_the_mean_size": 12.0, "mean_absolute_difference_in_changes_between_members_as_percent_of_their_mean_size": null}, "RPBE against HSE06": {"on_each_member's_sign": {"agree": 3, "disagree": 0}, "on_each_pair's_order": {"agree": 0, "disagree": 0, "too_close_to_tell": 3}, "mean_difference": 0.35, "mean_absolute_difference_as_percent_of_the_mean_size": 27.9, "mean_absolute_difference_in_changes_between_members_as_percent_of_their_mean_size": null}}}, {"quantity": "the reaction energy between the separated reactants and products, in eV", "methods_and_checks": [{"for": ["0%: a dangling bond on Si, backed by three Si (a centre of the Pb family), with Si"], "about": "Plane-wave PAW DFT, with waves that fade out about a cutoff of 510 eV and end at 561, the one k-point (¼, ¼, ¼) and 0.01 eV of Gaussian smearing. A learned potential proposed each route, and r²SCAN and HSE06 each relaxed its ends and its elastic band, unless a member's note says otherwise. The other hybrids are single points on HSE06's path, and the other functionals on r²SCAN's. Each member has its own lowest route, so the partner atoms can differ, as well as what the series changes. A route has a start and an end. Each is this route's own local minimum, with the reactants or the products side by side, and their lowest form can lie well under it. A site alone was relaxed once from the clean stack's structure, with no search for lower forms. Against 10 measured activation energies of H₂'s reaction with dangling bonds and of the H's loss, with zero-point terms, HSE06 was 0.35 eV off on average (16% of their size). That missed our marks, but beat predicting no change between like cases. The others' mean misses were: HISS 0.36 eV (17%), r²SCAN 0.39 eV (18%). At the Si and Ge of a channel, its barriers counted from H₂ in the gas were on average 0.33 eV too low (21%), and its energies to free an H atom 0.48 eV too high (18%). Some of the measured barriers count from H₂ dissolved in the oxide, which could move that first error by 0.1 eV (6%) either way. Those are all in Si, SiGe, SiC or SiO₂, and no other material's, passivant's or step's energy was checked. On SiO₂ on Si(001) (model 3): The disorder of so small a cell leaves a built-in field of about 0.5 V/nm in the film, in HSE06, which shifts its levels with depth."}, {"for": ["25%: a dangling bond on Si, backed by two Si and one Ge (a centre of the Pb family), with Si₀.₇₅Ge₀.₂₅"], "about": "Plane-wave PAW DFT, with waves that fade out about a cutoff of 510 eV and end at 561, the one k-point (¼, ¼, ¼) and 0.01 eV of Gaussian smearing. A learned potential proposed each route, and r²SCAN and HSE06 each relaxed its ends and its elastic band, unless a member's note says otherwise. The other hybrids are single points on HSE06's path, and the other functionals on r²SCAN's. Each member has its own lowest route, so the partner atoms can differ, as well as what the series changes. A route has a start and an end. Each is this route's own local minimum, with the reactants or the products side by side, and their lowest form can lie well under it. A site alone was relaxed once from the clean stack's structure, with no search for lower forms. Against 10 measured activation energies of H₂'s reaction with dangling bonds and of the H's loss, with zero-point terms, HSE06 was 0.35 eV off on average (16% of their size). That missed our marks, but beat predicting no change between like cases. The others' mean misses were: HISS 0.36 eV (17%), r²SCAN 0.39 eV (18%). At the Si and Ge of a channel, its barriers counted from H₂ in the gas were on average 0.33 eV too low (21%), and its energies to free an H atom 0.48 eV too high (18%). Some of the measured barriers count from H₂ dissolved in the oxide, which could move that first error by 0.1 eV (6%) either way. Those are all in Si, SiGe, SiC or SiO₂, and no other material's, passivant's or step's energy was checked. On SiO₂ on strained Si₀.₇₅Ge₀.₂₅(001): The disorder of so small a cell leaves a built-in field of about 0.5 V/nm in the film, in HSE06, which shifts its levels with depth. The alloy's order has two planes of pure Si and two of half Ge in turn, which a trend with depth will follow. The three planes beside interface 2 have no Ge."}, {"for": ["50%: a dangling bond on Si, backed by two Si and one Ge (a centre of the Pb family), with Si₀.₅Ge₀.₅"], "about": "Plane-wave PAW DFT, with waves that fade out about a cutoff of 510 eV and end at 561, the one k-point (¼, ¼, ¼) and 0.01 eV of Gaussian smearing. A learned potential proposed each route, and r²SCAN and HSE06 each relaxed its ends and its elastic band, unless a member's note says otherwise. The other hybrids are single points on HSE06's path, and the other functionals on r²SCAN's. Each member has its own lowest route, so the partner atoms can differ, as well as what the series changes. A route has a start and an end. Each is this route's own local minimum, with the reactants or the products side by side, and their lowest form can lie well under it. A site alone was relaxed once from the clean stack's structure, with no search for lower forms. Against 10 measured activation energies of H₂'s reaction with dangling bonds and of the H's loss, with zero-point terms, HSE06 was 0.35 eV off on average (16% of their size). That missed our marks, but beat predicting no change between like cases. The others' mean misses were: HISS 0.36 eV (17%), r²SCAN 0.39 eV (18%). At the Si and Ge of a channel, its barriers counted from H₂ in the gas were on average 0.33 eV too low (21%), and its energies to free an H atom 0.48 eV too high (18%). Some of the measured barriers count from H₂ dissolved in the oxide, which could move that first error by 0.1 eV (6%) either way. Those are all in Si, SiGe, SiC or SiO₂, and no other material's, passivant's or step's energy was checked. On SiO₂ on strained Si₀.₅Ge₀.₅(001): The disorder of so small a cell leaves a built-in field of about 0.5 V/nm in the film, in HSE06, which shifts its levels with depth."}], "members": [{"member": "0%: a dangling bond on Si, backed by three Si (a centre of the Pb family), with Si", "note": "In HSE06 and r²SCAN the H that is given off ends bonded to Si93, and not as a free atom. The two paths differ in whether Si87–Si93 changes, so some of the functionals' spread may come from that.", "HSE06": 1.09, "HISS": 1.02, "LC-ωPBE": 0.96, "r²SCAN": 1.22, "r²SCAN+rVV10": 1.2, "RPBE": 1.31}, {"member": "25%: a dangling bond on Si, backed by two Si and one Ge (a centre of the Pb family), with Si₀.₇₅Ge₀.₂₅", "note": "In HSE06 and r²SCAN the H that is given off ends bonded to Si90, and not as a free atom.", "HSE06": 1.09, "HISS": 1.02, "LC-ωPBE": 0.94, "r²SCAN": 1.23, "r²SCAN+rVV10": 1.2, "RPBE": 1.33}, {"member": "50%: a dangling bond on Si, backed by two Si and one Ge (a centre of the Pb family), with Si₀.₅Ge₀.₅", "note": "In HSE06 and r²SCAN the H that is given off ends bonded to Ge93, and not as a free atom. In r²SCAN another route's start, with the reactants placed otherwise, lies 0.06 eV under this one's, so the barrier from there is that much higher.", "HSE06": 1.11, "HISS": 1.03, "LC-ωPBE": 0.95, "r²SCAN": 1.25, "r²SCAN+rVV10": 1.22, "RPBE": 1.35}], "agreement": {"margin": 0.05, "all methods": {"on_each_member's_sign": {"agree": 3, "disagree": 0}, "on_each_pair's_order": {"agree": 0, "disagree": 0, "too_close_to_tell": 3}}, "HISS against HSE06": {"on_each_member's_sign": {"agree": 3, "disagree": 0}, "on_each_pair's_order": {"agree": 0, "disagree": 0, "too_close_to_tell": 3}, "mean_difference": -0.0733, "mean_absolute_difference_as_percent_of_the_mean_size": 6.7, "mean_absolute_difference_in_changes_between_members_as_percent_of_their_mean_size": null}, "LC-ωPBE against HSE06": {"on_each_member's_sign": {"agree": 3, "disagree": 0}, "on_each_pair's_order": {"agree": 0, "disagree": 0, "too_close_to_tell": 3}, "mean_difference": -0.147, "mean_absolute_difference_as_percent_of_the_mean_size": 13.4, "mean_absolute_difference_in_changes_between_members_as_percent_of_their_mean_size": null}, "r²SCAN against HSE06": {"on_each_member's_sign": {"agree": 3, "disagree": 0}, "on_each_pair's_order": {"agree": 0, "disagree": 0, "too_close_to_tell": 3}, "mean_difference": 0.137, "mean_absolute_difference_as_percent_of_the_mean_size": 12.5, "mean_absolute_difference_in_changes_between_members_as_percent_of_their_mean_size": null}, "r²SCAN+rVV10 against HSE06": {"on_each_member's_sign": {"agree": 3, "disagree": 0}, "on_each_pair's_order": {"agree": 0, "disagree": 0, "too_close_to_tell": 3}, "mean_difference": 0.11, "mean_absolute_difference_as_percent_of_the_mean_size": 10.0, "mean_absolute_difference_in_changes_between_members_as_percent_of_their_mean_size": null}, "RPBE against HSE06": {"on_each_member's_sign": {"agree": 3, "disagree": 0}, "on_each_pair's_order": {"agree": 0, "disagree": 0, "too_close_to_tell": 3}, "mean_difference": 0.233, "mean_absolute_difference_as_percent_of_the_mean_size": 21.3, "mean_absolute_difference_in_changes_between_members_as_percent_of_their_mean_size": null}}}]}